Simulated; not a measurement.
{"film": "amorphous In–Ga oxide (In:Ga = 1:1)", "defect": "one N in place of an O", "series": "N atoms in place of O in amorphous In–Ga oxide (In:Ga = 1:1), from site to site", "method": "Plane-wave PAW DFT in our DFT code, at the one k-point (¼, ¼, ¼) and at the film's own fixed lattice. r²SCAN found the structures, with the middle of a smooth cutoff at 330 eV in the searches and then at 540 eV. HSE06, DD-PBE0 and HISS are single points at those structures, at 510 eV. DD-PBE0 has 1/ε∞ = 0.275 of exact exchange, by the film's calculated ε∞, and HISS is a double range-separated hybrid. An even number of electrons was relaxed without spin, and then tested for a lower magnetic state in r²SCAN, but not in the hybrids. \"HSE06, relaxed\" is no single point, but has each structure converged again in HSE06. At each charge DFT relaxed starting structures about the site. Where a first round of those gave a form of the wanted sort, with an even number of electrons, a learned potential proposed more. The lowest form of that sort was taken, which needn't be the lowest in the cell. Where hops were searched, it then settled, step by step, into any lower minimum that it reaches with its charge kept, either over less than 0.2 eV or, if that minimum is no hop away, by a way no higher than its lowest hop. The film wasn't annealed about it. At −1 it's the ion N³⁻ at the chosen O's site, or within 2.5 Å of it. At 0 that N has one hole, and at +1 it's bonded to a neighbouring O, wherever the two then lie. A lone N with two holes, or one that is bonded to several O, wasn't searched. A single hole counts as trapped if two atoms have at least 0.45 of its spin in r²SCAN, by Hirshfeld's moments. r²SCAN tends to spread a hole, and to distort the film too little about it. It may find none where a hybrid would, and the hybrids' single points may bind one too weakly. That, or a missed form, would make the correlation energy U too low. A formation energy has the Fermi level at the same method's conduction edge, counts N from ½N₂ and O from ½O₂ at rest, and has Kumagai and Oba's correction for a charge's images. A level (q/q′) is the Fermi level at which those charges' lowest forms tie. Unless they say otherwise, levels are counted from the same method's conduction edge in the perfect cell, with its atoms at rest, so a positive one is in the band. The valence edge is that cell's highest filled level, and a level under it means that the holes would rather be in the band. Two charges' forms may lie at different places, and what is calculated from both then includes the energy of that move. The edges are from a 2×2×2 mesh through Γ. Electrons that spread over more than a quarter of the atoms are the band's, and give no value. Atoms' charges and spins, lengths and harmonic wavenumbers are r²SCAN's, the last with all but the defect's own atoms held. A free energy adds the ideal gases, those atoms' modes and an O₂'s spin states, less the chosen O's three modes for each O of the film that those atoms include or replace, and no other change in the film's vibrations or edges. To see whether the glass itself had relaxed, each of r²SCAN's forms was undone and relaxed, which can miss a gain. A form one hop away wasn't, and may include one. It's the end of a hop that was recorded, and others may end lower. In, Ga and Zn count as bonded to O, F or N within 2.65, 2.35 and 2.5 Å, and to Cl within 0.35 more. Two anions are bonded within 2.1 Å, or 2.3 with Cl. A metal's count of O leaves out an added O₂. Its bond to O is broken or made if it passes that length by 0.15 Å on both sides. Coordinates are in Å from the middle of the defect's anions, or from the O that has most of a lone hole, as are a form's distances to the chosen site and to other forms. The film's change leaves out any atom that is added or taken out, with its bonds.", "film's_making": "The film is modelled by 8 cubic, periodic and stoichiometric cells of 180 atoms, with no surface and no hydrogen of their own. A learned potential cooled each from a melt, at 10 K/ps from 1,900 to 700 K, at no pressure. r²SCAN relaxed the cells to zero pressure, though a cube keeps a shear stress of about 1 GPa, and aged them: it put a vacancy (neutral, and +2) or a proton at each O, or a hydride beside each metal atom, relaxed, undid that and relaxed again, and kept any form that was over 0.04 eV lower with no O–O or metal–metal bond. A wider search can still find lower ones. A sputtered or ALD film isn't made so, and its structure may differ.", "known_errors": "At 30 sites of ten such defects in three compositions, r²SCAN's search was repeated with up to twice the starts and other random shakes. Of their 55 forms, 51 kept their energy within 0.05 eV. The other four differed by 0.3 to 0.5 eV (20 to 35% of r²SCAN's mean gap), two each way, so a search can miss a lower form. In cells four times as large, relaxed again in r²SCAN at the lower cutoff and with no new search, 55 formation energies moved by 0.13 eV, and 39 levels by 0.12 (root mean squares; both about 9% of that gap). Those of charged added O, of two holes and of two trapped electrons moved by up to 0.5. At the same structures, 16 r²SCAN levels differed in VASP by 0.04 eV, and 47 formation energies by 0.08 (root mean squares; 3 and 6% of that gap). From each method's conduction edge, 27 two-electron levels of added O, and of N, F or Cl in an O's place, lay on average 0.60 eV higher in r²SCAN than in the RPA with G₀W₀'s edge, and 0.42 higher in HSE06 (20 and 14% of G₀W₀'s gap). DD-PBE0's and HISS's differed from the RPA's by 2 and 4% of it (root mean squares).", "lab_check": "No energy or level of this defect in an amorphous film was compared with a measurement, so those and their trends with composition are unchecked. In crystals, the enthalpies of making Zn₃N₂, GaN and InN from their metals' oxides and N₂, with O₂ given off, were compared with measured ones, at 298 K and with r²SCAN's harmonic modes. HSE06's were 8% too low (0.39 eV for each N; a root mean square), which misses our bar of 0.2 eV, DD-PBE0's 8%, r²SCAN's 6% and HISS's 3%. HSE06's changes between metals were off by 22% of the measured changes, within our bar of 50%. In crystalline ZnO, the (0/−1) level's depth under the conduction edge was compared with a measured optical threshold. HSE06's was 45% too shallow (0.95 eV), which misses our bar of 0.3 eV, r²SCAN's 72%, DD-PBE0's 30% and HISS's 27%, though a threshold can overstate a level's depth. There HSE06 puts most of the neutral form's hole on N, as is observed. The level's change between oxides is unchecked. HSE06's gap of amorphous InGaZnO₄ is 21% under measured ones, and DD-PBE0's and HISS's are 8 to 9% over.", "cell": {"atoms": "In36 Ga36 O108", "side_Å": 13.21, "film's_density_g/cm³": 6.02}, "site": "cell 2, site 170 (In2Ga), an O that was chosen at random, apart from its cell's others", "that_O_in_the_perfect_film": {"its_metals_(and_how_many_O_each_has)": "Ga at 1.81 Å (4 O), In at 2.05 Å (5 O), In at 2.21 Å (6 O)", "Bader_charge_e": -1.3, "electron's_potential_energy_over_the_mean_at_O_eV": 0.33, "atoms_within_3.5_Å_of_it_xyz": "O 0.00 0.00 0.00; Ga -0.29 -0.92 1.53; In 1.92 0.37 -0.62; In -1.88 1.15 0.17; O -1.90 -0.13 1.99; O 0.93 1.83 -1.88; O -2.87 -0.58 -0.45; O -1.05 -2.57 1.10; O -0.80 2.83 0.60; O 1.17 -0.80 2.65; O 2.64 -1.49 0.31; Ga -0.38 1.03 -2.92; O -0.61 -0.77 -2.99; Ga 0.83 -1.82 -2.48; O -1.92 1.75 -2.03; O 2.34 -0.81 -2.35; O 0.54 -3.17 -1.31"}, "cell's_gap_eV": {"r²SCAN": 1.57, "HSE06": 2.59, "DD-PBE0": 3.52, "HISS": 3.54, "HSE06, relaxed": 2.65}, "calculated_static_permittivity_in_the_correction": 12.9, "charges": [{"charge": "+1", "starting_structures": "33", "it_is": "N bonded to an O", "bonds": ["O–N at 1.519 Å"], "its_anions": [{"atom": "O", "its_metals_(and_how_many_O_each_has)": "Ga at 1.95 Å (4 O), In at 2.35 Å (6 O)", "Bader_charge_e": -0.9}, {"atom": "N", "its_metals_(and_how_many_O_each_has)": "Ga at 1.90 Å (3 O), In at 2.09 Å (3 O), Ga at 2.22 Å (4 O)", "Bader_charge_e": -0.89}], "from_the_chosen_site_Å": 2.23, "film's_change": {"furthest_move": "O by 0.85 Å", "move_over_0.5_Å": "3 O and 1 In", "bonds_broken": "3 In–O", "bonds_made": "3 In–O"}, "atoms_within_3.5_Å_xyz": "O 0.62 -0.39 0.21; N -0.62 0.39 -0.21; Ga -1.78 0.40 1.29; In 0.25 2.08 -1.09; Ga 0.79 -0.75 2.12; Ga -0.87 -0.40 -2.27; O 0.81 0.52 -2.44; O -0.52 0.45 2.69; O -1.24 -2.03 -1.51; In 2.63 -0.37 -0.98; O 0.05 -2.43 1.90; In 0.22 -3.11 -0.46; O -2.79 -1.16 1.08; O 3.08 0.95 0.74; O 2.13 -2.41 -0.89", "its_own_atoms'_wavenumbers_cm⁻¹": [779, 762, 517, 433, 314, 238], "highest_filled_Kohn–Sham_level,_where_it's_over_the_valence_edge_and_lies_at_the_defect,_from_the_conduction_edge_eV": {"r²SCAN": -1.37, "HSE06": -2.35, "DD-PBE0": -3.28, "HISS": -3.26, "HSE06, relaxed": -2.26}, "formation_energy_eV": {"r²SCAN": 5.39, "HSE06": 5.51, "DD-PBE0": 5.96, "HISS": 6.2, "HSE06, relaxed": 5.58}, "of_which_the_images'_correction_in_r²SCAN_eV": 0.09, "to_add_for_a_free_energy_eV": {"against": "1 bar of N₂ and 0.2 bar of O₂"}}, {"charge": "0", "starting_structures": "8, of which 1 shared their charge with a band, or had no bond to hold it and 1 trapped their charge on other atoms", "its_anions": [{"atom": "N", "its_metals_(and_how_many_O_each_has)": "Ga at 1.87 Å (3 O), In at 2.09 Å (4 O), In at 2.23 Å (5 O)", "Bader_charge_e": -1.14, "spin": 0.79}], "atoms_with_at_least_0.1_of_the_hole's_spin": [{"atom": "N", "its_metals_(and_how_many_O_each_has)": "Ga at 1.87 Å (3 O), In at 2.09 Å (4 O), In at 2.23 Å (5 O)", "Bader_charge_e": -1.14, "spin": 0.79, "is_the_defect's_own_atom": true}], "from_the_chosen_site_Å": 0.07, "film's_change": {"furthest_move": "O by 0.10 Å"}, "atoms_within_3.5_Å_xyz": "N 0.00 0.00 0.00; Ga -0.30 -0.97 1.57; In 1.97 0.29 -0.64; In -1.93 1.10 0.17; O -1.95 -0.22 2.01; O 1.02 1.81 -1.92; O -0.75 2.72 0.63; O -2.89 -0.66 -0.44; O -1.03 -2.63 1.13; O 1.18 -0.88 2.69; Ga -0.32 0.98 -2.90; O -0.55 -0.82 -2.96; O 2.69 -1.57 0.31; O -1.86 1.72 -2.01; Ga 0.88 -1.90 -2.49; O 2.40 -0.90 -2.35", "formation_energy_eV": {"r²SCAN": 4.78, "HSE06": 4.84, "DD-PBE0": 4.85, "HISS": 4.94, "HSE06, relaxed": 4.84}}, {"charge": "−1", "starting_structures": "34", "it_is": "a nitride ion", "its_anions": [{"atom": "N", "its_metals_(and_how_many_O_each_has)": "Ga at 1.87 Å (3 O), Ga at 2.01 Å (3 O), In at 2.06 Å (3 O), In at 2.28 Å (4 O)", "Bader_charge_e": -1.57}], "from_the_chosen_site_Å": 0.48, "film's_change": {"furthest_move": "O by 0.72 Å", "move_over_0.5_Å": "3 O, 1 Ga and 1 In", "bonds_broken": "2 In–O and 1 Ga–O", "bonds_made": "2 In–O and 2 Ga–O"}, "atoms_within_3.5_Å_xyz": "N 0.00 0.00 0.00; Ga -0.23 -0.64 1.74; Ga 0.55 -1.20 -1.51; In 1.75 1.03 -0.30; In -1.80 1.35 0.39; O -0.61 -0.42 -2.73; O -1.62 0.41 2.33; O 0.73 2.32 -1.64; O 2.31 -0.46 -1.75; O -1.15 -2.28 1.48; Ga -0.54 1.39 -2.67; O -3.08 -0.26 0.10; O 2.46 -1.70 0.81; O 0.45 -2.97 -1.08; O 1.12 -0.47 3.01; O -0.91 3.14 0.84; O -2.16 1.94 -1.78", "its_own_atoms'_wavenumbers_cm⁻¹": [750, 533, 483], "formation_energy_eV": {"r²SCAN": 4.17, "HSE06": 3.95, "DD-PBE0": 3.6, "HISS": 3.9, "HSE06, relaxed": 3.91}, "of_which_the_images'_correction_in_r²SCAN_eV": 0.07, "to_add_for_a_free_energy_eV": {"against": "1 bar of N₂ and 0.2 bar of O₂", "100 °C": -0.04}}], "between_the_charges'_forms_in_r²SCAN_Å": {"+1 and 0": 2.3, "+1 and −1": 2.0, "0 and −1": 0.5}, "levels_from_the_conduction_edge_eV": {"(+1/−1)": {"r²SCAN": -0.61, "HSE06": -0.78, "DD-PBE0": -1.18, "HISS": -1.15, "HSE06, relaxed": -0.84}, "(+1/0)": {"r²SCAN": -0.61, "HSE06": -0.67, "DD-PBE0": -1.11, "HISS": -1.26, "HSE06, relaxed": -0.74}, "(0/−1)": {"r²SCAN": -0.61, "HSE06": -0.89, "DD-PBE0": -1.25, "HISS": -1.04, "HSE06, relaxed": -0.93}}, "those_levels_over_the_valence_edge_eV": {"(+1/−1)": {"r²SCAN": 0.96, "HSE06": 1.81, "DD-PBE0": 2.35, "HISS": 2.39, "HSE06, relaxed": 1.81}, "(+1/0)": {"r²SCAN": 0.95, "HSE06": 1.92, "DD-PBE0": 2.42, "HISS": 2.28, "HSE06, relaxed": 1.91}, "(0/−1)": {"r²SCAN": 0.96, "HSE06": 1.7, "DD-PBE0": 2.28, "HISS": 2.49, "HSE06, relaxed": 1.72}}, "correlation_energy_U,_the_second_electron's_level_less_the_first's_eV": {"r²SCAN": 0.01, "HSE06": -0.22, "DD-PBE0": -0.14, "HISS": 0.21, "HSE06, relaxed": -0.19}, "stablest_of_these_charges_at_the_conduction_edge,_before_any_hop": {"r²SCAN": "−1", "HSE06": "−1", "DD-PBE0": "−1", "HISS": "−1", "HSE06, relaxed": "−1"}, "those_methods_agree_on_it": true, "formation_energy_of_this_site's_bare_vacancy,_before_any_settling_elsewhere,_by_charge_eV": {"+2": {"r²SCAN": 2.72, "HSE06": 2.88, "DD-PBE0": 3.73, "HISS": 4.01, "HSE06, relaxed": 3.0}, "0": {"r²SCAN": 2.98, "HSE06": 2.82, "DD-PBE0": 2.9, "HISS": 3.34, "HSE06, relaxed": 2.81}}, "energy_of_filling_it_from_½N₂,_with_electrons_at_the_conduction_edge_eV": {"from charge 0 to −1": {"r²SCAN": 1.19, "HSE06": 1.13, "DD-PBE0": 0.7, "HISS": 0.55, "HSE06, relaxed": 1.1}, "from charge +2 to −1": {"r²SCAN": 1.45, "HSE06": 1.07, "DD-PBE0": -0.13, "HISS": -0.12, "HSE06, relaxed": 0.91}}, "note_on_the_runs": "A run of rough relaxations has up to four, with the time of all and the steps of the longest.", "run_times": ["rough r²SCAN relaxations of a search, in our DFT code, 42 runs (180 atoms): 116 to 2,252 s each on 4 vCPUs (AMD EPYC, Intel Xeon).", "relaxations with a learned potential, and not DFT, 2 runs (180 atoms): 7 to 12 s each on one shared H100.", "r²SCAN relaxation and single point, in our DFT code, 6 runs (180 atoms): 189 to 894 s each on 8 vCPUs (AMD EPYC, Intel Xeon).", "single points in HSE06, DD-PBE0, HISS, with the search for lower states, in our DFT code, 3 runs (180 atoms): 44 to 114 s each on one H100.", "HSE06 relaxation and single point, in our DFT code, 3 runs (180 atoms): 24 to 62 s each on one H100.", "r²SCAN force constants by finite differences, in our DFT code, 3 runs (180 atoms): 345 to 585 s each on 8 vCPUs (AMD EPYC, Intel Xeon).", "the molecule N₂ in each method, with its modes, in our DFT code (2 atoms): 189 s on 8 vCPUs (AMD EPYC).", "the molecule O₂ in each method, in our DFT code (2 atoms): 256 s on 8 vCPUs (AMD EPYC).", "rough r²SCAN relaxations of a search, in our DFT code (180 atoms): 43 s on 8 vCPUs (AMD EPYC).", "single points in HSE06, DD-PBE0, HISS, with the search for lower states, in our DFT code (180 atoms): 56 s on one H200.", "HSE06 relaxation and single point, in our DFT code (180 atoms): 21 s on one H200.", "single points in r²SCAN, HSE06, DD-PBE0, HISS, with the search for lower states, in our DFT code (180 atoms): 158 s on one H200.", "single points in HSE06, with the search for lower states, in our DFT code (180 atoms): 37 s on one H200."]}